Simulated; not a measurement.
{"formula": "BiCuGe2S6", "space_group": "C2/c", "property": "refractive index and optical absorption", "method": {"name": "r²SCAN with spin–orbit coupling, by independent particles, with the shift that would give HSE06's gap without the coupling, and without excitons, local fields or phonons", "program": "dft", "known_error": "In our tests it missed 15 measured gaps of compounds of Tl, Pb or Bi by 0.4 eV on average, mostly too low, and eight refractive indices were 4% too high."}, "notes": ["Each transition is smeared by 0.1 eV, which limits how well an onset is placed.", "The remaining notes are on the crystal's structure and ground state.", "r²SCAN puts Cu's and Ag's filled d levels too high, so such a compound's gap is typically 0.6 to 1.1 eV too narrow, and can close.", "With spin–orbit coupling a gap in r²SCAN is usually too narrow, so it needn't be nearer the real one than the gap without."], "structure": {"cell": {"a": 12.609, "b": 11.704, "c": 6.63, "beta": 109.69}, "sites": [["Bi", "4e", 0, 0.1293, 0.25], ["Cu", "4e", 0, 0.7657, 0.25], ["Ge", "8f", 0.1943, 0.4259, 0.2257], ["S", "8f", 0.1176, 0.0751, 0.6779], ["S", "8f", 0.1312, 0.2587, 0.073], ["S", "8f", 0.1298, 0.4259, 0.5034]], "relaxed_in": "r²SCAN", "starting_structure": "a calculated one from the Alexandria database"}, "values": {"refractive_index_at_long_wavelengths": 2.94, "electronic_permittivity": 8.62, "refractive_index_at_589_nm": 3.45, "refractive_index_at_589_nm_by_polarisation": {"at 47° from a": 3.32, "along b": 3.43, "at 28° from c": 3.6}, "birefringence_at_long_wavelengths": 0.126, "birefringence_at_589_nm": 0.284, "abbe_number": null, "onset_of_direct_absorption_at_1_per_μm_eV": 1.65, "onset_above_band_gap_eV": 0.19, "onset_of_direct_absorption_at_10_per_μm_eV": 1.95, "direct_absorption_at_589_nm_per_μm": 13, "efficiency_of_an_ideal_solar_cell_0.5_μm_thick_by_direct_absorption_percent": 25.5}, "ground_state": {"method": "r²SCAN", "program": "dft", "energy_above_hull_meV_per_atom": 100, "magnetic_order": "none"}, "notes_on_the_results": {"notes": ["Every transition is moved up by 0.64 eV, which without the coupling would make the least direct gap 1.99 eV, as in HSE06. The coupling narrows r²SCAN's least direct gap by 0.38 eV, to 0.96 eV, which the shift makes 1.61 eV. It narrows r²SCAN's band gap by 0.25 eV, and the same change turns the 1.71 eV in HSE06 into 1.46 eV.", "Some polarisation reaches 1 per μm at 1.61 eV, and at 1.77 eV all of them do, a spread of 0.15 eV. The first polarisation lies along b and the last nearly perpendicular to the ab plane, 90° apart.", "Up to 9 eV, the mean ε₂, smoothed by 0.1 eV, has peaks of 8.2 at 4.2 eV and 7.9 at 5.2 eV.", "Light of 589 nm lies above the direct gap, so the index there is the real part of a complex one, which we haven't tested and which can change fast with the wavelength. The mean index doesn't rise from 656 nm to 486, where it is 3.63 and 3.19, so it has no Abbe number.", "Sunlight (AM1.5G) offers 30.4 mA/cm² above the band gap of 1.46 eV, of which a film 500 nm thick on a mirror, with no reflection at its front, absorbs 23.9 by direct transitions. With only the radiative loss of a perfect absorber with that gap, a film's efficiency would be 25.5%.", "Without the coupling, by the same functional and shift, absorption would reach 1 per μm at 2.03 eV, which is 0.32 eV above its band gap of 1.71 eV; the spread between polarisations would be 0.12 eV; at 589 nm the absorption would be 1.9 per μm and the index 3.55; a film's efficiency would be 18.1%."]}, "run_times": {"this_property": ["r²SCAN single point (20 atoms, 24 k-points): 12 s on 4 vCPUs (AMD EPYC).", "HSE06 single point with band energies (20 atoms, 36 k-points, bands at 7 k-points): 34 s on 32 vCPUs (AMD EPYC).", "r²SCAN+SOC single point with band energies (20 atoms, 24 k-points, with a search for the band edges over many further k-points): 24 s on 16 vCPUs (AMD EPYC).", "r²SCAN+SOC single point with independent-particle optics (20 atoms, 75 k-points, 600-point k-mesh for the optics, 368 bands): 8.3 min on 16 vCPUs (AMD EPYC).", "r²SCAN single point with independent-particle optics (20 atoms, 75 k-points, 600-point k-mesh for the optics, 184 bands): 2.1 min on 16 vCPUs (AMD EPYC).", "r²SCAN single point with independent-particle optics (20 atoms, 40 k-points, 20-point k-mesh for the optics, 184 bands, k·p interpolation between the k-points): 2.7 min on 4 vCPUs (Intel Xeon).", "Together these used 3.4 vCPU-hours."]}}